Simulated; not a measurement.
{"step": "H in the O vacancy + H on a nearby anion → the vacancy + H₂, in a cell of charge +2", "site": "a vacancy of O", "place": "0.5 Å into the amorphous SiO₂ from interface 2, amorphous InGaZnO₄ over amorphous SiO₂", "stack": "amorphous SiO₂ on amorphous InGaZnO₄ (model 2)", "series": ["the reactions of one O vacancy (at O176, a vacancy of O) in a stack of amorphous SiO₂ on amorphous InGaZnO₄ (model 2), by the reagent", "the step H in the O vacancy + H on a nearby anion → the vacancy + H₂, in a cell of charge +2, at the O vacancy of amorphous SiO₂ in a stack of amorphous SiO₂ on amorphous InGaZnO₄ (model 2), by its depth at interface 2, amorphous InGaZnO₄ over amorphous SiO₂"], "model": "The clean cell has 245 atoms and is 11.0 × 11.0 Å in the plane. It repeats 14 Å of amorphous InGaZnO₄ and 13 Å of amorphous SiO₂, with no vacuum. The periodic stack has 14 Å of amorphous InGaZnO₄ and 13 Å of amorphous SiO₂, with two abrupt interfaces and no hydrogen. Both glasses were melted and quenched together, with walls to keep their cations from mixing, on the learned potential NEP89, and then annealed on the learned potential PET-MAD, while a restraint kept the layers from polarising along the normal. This one was chosen from 8 that r²SCAN relaxed, by their energies, gaps, built-in fields and odd coordinations. r²SCAN aged it by keeping whichever of 280 local disturbances lowered it, and relaxed its atoms and its period at a fixed area. It is one model of many possible local structures.", "method": "Plane-wave PAW DFT in our DFT code, with waves that fade out about a cutoff of 510 eV and end at 561, the one k-point (¼, ¼, ¼) and 0.01 eV of Gaussian smearing. A model of springs sketched routes for this step, with its possible partners and the sides from which they meet. A learned potential followed those, and proposed 4 routes. The meta-GGA r²SCAN took a single point at each one's top, and relaxed the ends of the lowest 2, with all atoms free in a fixed lattice. It ran a climbing-image nudged elastic band of five inner images on 1 of them. The screened hybrid HSE06 then relaxed that route's ends and band again. The values in the double range-separated hybrid HISS are single points on HSE06's structures. A charge's periodic images are removed by this study's own solution of Komsa and Pasquarello's model for layered dielectrics. A band edge is the bulk's in the same functional, lined up by the potential in its layer. Every functional's start, top and end were solved with a search for lower electronic states. This is one step at one site of one model, and another mechanism can be lower. The energies have no vibrations, tunnelling or temperature.", "known_errors": "Against 10 measured activation energies of H₂'s reaction with dangling bonds and of the H's loss, with zero-point terms, HSE06 was 0.35 eV off on average (16% of their size). That missed our marks, but beat predicting no change between like cases. The others' mean misses were: HISS 0.36 eV (17%), r²SCAN 0.39 eV (18%). At the Si and Ge of a channel, its barriers counted from H₂ in the gas were on average 0.33 eV too low (21%), and its energies to free an H atom 0.48 eV too high (18%). Some of the measured barriers count from H₂ dissolved in the oxide, which could move that first error by 0.1 eV (6%) either way. Those are all in Si, SiGe, SiC or SiO₂, and no other material's, passivant's or step's energy was checked. In 162 cases drawn at random, a wider search from another seed found a top over 0.1 eV lower in r²SCAN for 11, by up to 1.05 eV (65% of its barrier). In 124 cases, VASP's r²SCAN barrier on the same structures differed by 0.01 eV on average (0.9%).", "notes": ["In r²SCAN another route's start, with the reactants placed otherwise, lies 1.01 eV under this one's, so the barrier from there is that much higher.", "The two paths differ in whether Zn42–H246 changes, so some of the functionals' spread may come from that."], "conventions": "The reaction energy is the end's less the start's. Each is this route's own local minimum, with the reactants or the products side by side, and their lowest form can lie well under it. Atoms keep their numbers in the clean stack, but for added ones and the site's own H, which follow those, and z runs across the layers. Each near atom is given in one periodic image, so a bond may cross the cell's edge. An IAO charge is an atom's charge in our DFT code's intrinsic atomic orbitals. This thin cell's gap is wider than the bulk's, so it can hold a carrier on atoms that it would leave in a thick layer.", "bonds_in_HSE06": {"broken": ["O123–H247", "Si142–H246"], "formed": ["O67–Si142", "H246–H247"]}, "barrier_eV": {"HSE06": 0.28, "HISS": 0.32, "r²SCAN": 0.22}, "agreement_of_the_functionals": {"spread_of_the_barrier": "0.10 eV, or 36% of HSE06's barrier", "all_give_the_reaction_energy_one_sign": true}, "paths": {"HSE06": {"distance_along_it_angstrom": [0.0, 0.7, 1.77, 2.9, 4.09, 5.09, 6.05], "uncorrected_energy_eV": [0.0, 0.31, 0.13, 0.08, -0.08, -0.12, -0.31], "lengths_angstrom": {"Zn42–H246": [2.83, 2.94, 2.61, 2.14, 1.98, 1.98, 1.96], "Zn43–H246": [3.19, 3.14, 3.41, 3.66, 4.1, 4.15, 4.04], "O67–Si142": [3.5, 3.33, 3.16, 2.91, 2.89, 2.58, 1.89], "O123–H247": [0.99, 1.33, 2.06, 2.32, 2.71, 3.28, 3.34], "Si142–H246": [1.51, 1.65, 2.09, 2.82, 3.49, 3.94, 4.21], "H246–H247": [1.41, 0.91, 0.77, 0.76, 0.76, 0.76, 0.76]}}, "r²SCAN": {"distance_along_it_angstrom": [0.0, 0.66, 1.67, 2.71, 3.38, 4.63, 5.29], "uncorrected_energy_eV": [0.0, 0.24, 0.05, -0.01, -0.13, -0.42], "lengths_angstrom": {"Zn42–H246": [2.83, 2.94, 2.58, 2.16, 2.02, 1.94, 1.95], "Zn43–H246": [3.16, 3.12, 3.33, 3.59, 3.73, 4.01, 4.05], "O67–Si142": [3.45, 3.29, 3.08, 2.78, 2.38, 1.89, 1.89], "O123–H247": [1.0, 1.34, 2.06, 2.29, 2.43, 2.89, 3.3], "Si142–H246": [1.52, 1.66, 2.12, 2.8, 3.22, 3.91, 4.17], "H246–H247": [1.39, 0.92, 0.76, 0.75, 0.76, 0.76, 0.76]}}}, "hydrogen's_vibrations_in_r²SCAN": {"moving_atoms_with_all_others_held": ["H246", "H247"], "harmonic_modes_per_cm": {"start": [675, 868, 1148, 1273, 1951, 2935], "top": ["353i", 635, 1114, 1277, 1662, 2227], "end": [149, 239, 347, 737, 786, 4096]}, "zero_point_energy_to_add_eV": {"barrier": {"H": -0.12, "D": -0.085}, "reverse_barrier": {"H": 0.035, "D": 0.025}, "reaction_energy": {"H": -0.155, "D": -0.109}}}, "rates": {"about": "Estimates as (kT/h) exp(−barrier/kT), with any zero-point term above, and with no entropy or tunnelling. They are for atoms that already lie as at that end, so the supply of a reactant isn't in them. A barrier under 0.15 eV has none, nor has a path with no top between its ends, or an end that is held or that lies over a dip. The isotope ratio is from the harmonic partition functions of the modes above. An error of 0.1 eV is a factor of 18 at 125 °C, and of 6 at 400 °C.", "forward at 125 °C": {"log10_per_second": {"HSE06": 10.9, "HISS": 10.4}, "spread_in_decades": 0.5, "rate_over_that_with_D_for_every_moving_H": 2.9}, "forward at 400 °C": {"log10_per_second": {"HSE06": 11.9, "HISS": 11.6}, "spread_in_decades": 0.3, "rate_over_that_with_D_for_every_moving_H": 2.0}, "reverse at 125 °C": {"spread_in_decades": 1.1, "rate_over_that_with_D_for_every_moving_H": 1.5}, "reverse at 400 °C": {"spread_in_decades": 0.6, "rate_over_that_with_D_for_every_moving_H": 1.7}}, "electrons_in_HSE06": {"gap of amorphous InGaZnO₄, eV": 2.62, "start": {"iao_charges": {"H246": -0.24, "H247": 0.39, "Si142": 1.6, "Zn43": 1.5, "Zn42": 1.49, "O123": -0.76}}, "top": {"iao_charges": {"H246": -0.1, "H247": 0.23, "Si142": 1.72, "Zn43": 1.5, "Zn42": 1.49, "O123": -0.86}}, "end": {"iao_charges": {"H246": 0.01, "H247": 0.02, "Si142": 1.79, "Zn43": 1.51, "Zn42": 1.5, "O123": -0.93}}}, "ends_in_HSE06": {"start": [{"atom": "H246", "bonds_angstrom": {"Si142": 1.513}}, {"atom": "H247", "bonds_angstrom": {"O123": 0.992}}, {"atom": "Si142", "bonds_angstrom": {"H246": 1.513, "O83": 1.588, "O61": 1.634, "O64": 1.64}, "bond_angles_degrees": [104.2, 105.2, 105.8, 107.0, 114.5, 119.0]}, {"atom": "Zn43", "bonds_angstrom": {"O139": 1.905, "O236": 1.965, "O124": 1.97, "O68": 2.112}, "bond_angles_degrees": [89.0, 92.2, 104.0, 110.1, 116.8, 130.7]}, {"atom": "Zn42", "bonds_angstrom": {"O209": 1.855, "O137": 1.914, "O236": 1.97}, "bond_angles_degrees": [98.2, 112.9, 138.8]}, {"atom": "O123", "bonds_angstrom": {"H247": 0.992, "Si159": 1.711, "Si163": 1.729}, "bond_angles_degrees": [107.0, 112.6, 136.6]}], "end": [{"atom": "H246", "bonds_angstrom": {"H247": 0.764}}, {"atom": "H247", "bonds_angstrom": {"H246": 0.764}}, {"atom": "Si142", "bonds_angstrom": {"O83": 1.579, "O64": 1.597, "O61": 1.627, "O67": 1.886}, "bond_angles_degrees": [97.4, 104.9, 106.4, 111.1, 116.2, 121.0]}, {"atom": "Zn43", "bonds_angstrom": {"O124": 1.912, "O139": 1.922, "O236": 1.952, "O68": 2.213}, "bond_angles_degrees": [88.2, 90.9, 99.1, 109.8, 119.0, 130.5]}, {"atom": "Zn42", "bonds_angstrom": {"O209": 1.88, "O137": 1.969, "O236": 1.977}, "bond_angles_degrees": [96.9, 106.3, 131.2]}, {"atom": "O123", "bonds_angstrom": {"Si163": 1.624, "Si159": 1.639}, "bond_angles_degrees": [128.6]}]}, "near_atoms_in_HSE06_angstrom": {"start": {"H247": [-0.14, 0.43, -0.21], "H246": [-0.07, -0.77, 0.52], "O123": [0.04, 0.98, -1.02], "Si142": [1.3, -1.22, 0.06], "Si163": [0.26, -0.14, -2.33], "O64": [1.27, -1.13, -1.57], "O61": [2.3, -0.03, 0.55], "Si159": [-0.44, 2.61, -0.85], "O124": [-0.98, 2.57], "O117": [-1.15, -0.85, -2.5], "Zn43": [-0.62, 1.73, 2.42], "O83": [1.52, -2.69, 0.64], "O236": [-1.68, 0.13, 2.86], "O189": [1.33, -1.3, 2.89], "Zn42": [-2.55, -1.27, 1.79], "O216": [-1.52, 2.64, -2.0], "O190": [0.75, 0.78, -3.5], "O209": [-1.41, -2.67, 2.2], "O112": [0.83, 3.55, -1.1], "Zn54": [-0.52, -1.46, 3.61], "O139": [0.88, 1.87, 3.58], "Ga9": [2.38, -2.76, 2.35], "In31": [-2.94, 3.32, 1.31], "O201": [-4.69, 0.41, -0.6], "O137": [-4.43, -0.96, 1.55], "O68": [-2.06, 3.01, 3.29], "Si161": [-4.89, 0.53, 1.0], "O67": [3.79, -3.42, -1.04], "In39": [-3.25, 1.11, 3.95], "Si165": [4.26, -2.71, -2.41], "In26": [0.05, 1.37, 5.44], "Zn53": [-0.41, 4.44, 3.79]}, "top, those over 0.1 Å from the start": {"H247": [0.0, 0.0, 0.0], "H246": [0.02, -0.73, 0.55], "Si142": [1.47, -1.23, -0.07], "O61": [2.4, -0.04, 0.46], "Si159": [-0.43, 2.48, -0.81]}, "end, those over 0.1 Å from the start": {"H247": [-2.58, -0.73, -0.26], "H246": [-1.92, -1.12, -0.24], "O123": [0.31, 0.83, -0.89], "Si142": [2.25, -1.71], "Si163": [0.4, -0.16, -2.18], "O64": [1.53, -1.3, -1.82], "O61": [2.83, -0.34, 0.2], "Si159": [-0.32, 2.34, -0.8], "O117": [-0.98, -0.98, -2.36], "O83": [1.49, -2.58, 0.64], "O189": [1.28, -1.21, 2.96], "Zn42": [-2.45, -1.21, 1.65], "O216": [-1.45, 2.41, -1.93], "Ga9": [2.3, -2.64, 2.39], "O201": [-4.61, 0.3], "O137": [-4.39, -0.9, 1.65], "O67": [3.52, -3.01, -0.94], "Si165": [4.3, -2.59, -2.46]}}, "run_times": ["r²SCAN relaxation in our DFT code (245 atoms): 64 s on 16 vCPUs (AMD EPYC).", "r²SCAN single point with a search for lower states in our DFT code, 4 runs (245 to 246 atoms): 119 to 217 s each on 16 vCPUs (AMD EPYC, Intel Xeon).", "sketches of the reaction's routes from a model of springs: 5 s on 2 vCPUs (AMD EPYC).", "searches for saddles and their ends with a learned potential, and not DFT (246 atoms): 50 s on one shared H100.", "r²SCAN single point in our DFT code, 4 runs (246 atoms): 43 to 107 s each on 16 vCPUs (AMD EPYC, Intel Xeon).", "r²SCAN relaxation of a reaction's end in our DFT code, 4 runs (246 atoms): 175 to 303 s each on 16 vCPUs (AMD EPYC, Intel Xeon).", "r²SCAN elastic band in our DFT code (246 atoms): 1,174 s on 16 vCPUs (AMD EPYC).", "HSE06 relaxation in our DFT code (245 atoms): 499 s on 16 vCPUs (AMD EPYC).", "HSE06 single point with a search for lower states in our DFT code, 4 runs (245 to 246 atoms): 35 to 44 s each on one H200.", "HSE06 relaxation of a reaction's end in our DFT code, 2 runs (246 atoms): 21 to 28 s each on one H200.", "HSE06 elastic band in our DFT code (246 atoms): 131 s on one H200.", "HISS single point with a search for lower states in our DFT code, 4 runs (245 to 246 atoms): 50 to 75 s each on one H200.", "r²SCAN displacements of hydrogen in our DFT code, 3 runs (246 atoms): 598 to 663 s each on 16 vCPUs (Intel Xeon)."]}